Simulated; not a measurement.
{"formula": "TiFeAl", "space_group": "Pnma", "property": "magnetic ground state among collinear orders", "method": {"name": "r²SCAN", "program": "dft", "known_error": "On metals of V to Ni other than oxides and halides in our tests, it told rightly whether a magnet has a net moment or is an antiferromagnet in 82 of 96, made strong magnets' net moments 14% too large on average, and gave moments to 13 of 22 that have no magnetic order. Its competing phases and elements may have used any of our builds. Put on one zero, their energies agreed within 0.13 meV per atom in nine of ten, but about one magnetic run in fifty ended in another state."}, "notes": ["The moments are spins alone, and a site's is that within a sphere whose radius is about 0.4 of its atom's shortest bond.", "Moments that are too large can reverse the polarisation's sign, as they do in iron.", "r²SCAN puts the magnetic metals Cr, Fe and Co too low in energy beside many of their compounds, so one that has been made can seem unstable, most of all where that element is among its competing phases.", "In our tests r²SCAN made most magnetic metals' net moments too large, a few by over half. A weak moment can be several times too large, and even a large one may not be real."], "caution": "Some of these results are doubtful; see the notes after them.", "values": {"magnetic_order": "ferrimagnetic", "kind_of_order_is_decided_in_this_method": true, "net_moment_μB_per_formula_unit": 0.94, "magnetisation_T": 0.26, "site_moments_μB": {"Ti": -0.71, "Fe": 2.06, "Al": -0.04}, "spin_polarisation_at_fermi_level_percent": -39, "list_of_orders": [{"order": "parallel spins on Fe with Ti opposed", "energy_meV_per_magnetic_atom": 0}, {"order": "spins opposed in half of the Fe–Fe pairs at 3.19 Å, none at 3.59 Å and none at 5.84 Å", "energy_meV_per_magnetic_atom": 25}, {"order": "spins opposed in half of the Fe–Fe pairs at 3.19 Å, none at 3.59 Å and all at 5.84 Å", "energy_meV_per_magnetic_atom": 32}, {"order": "spins opposed in none of the Fe–Fe pairs at 3.19 Å, all at 3.59 Å and all at 5.84 Å", "energy_meV_per_magnetic_atom": 69}, {"order": "spins opposed in all of the Fe–Fe pairs at 3.19 Å, none at 3.59 Å and none at 5.84 Å", "energy_meV_per_magnetic_atom": 72}]}, "structure": {"cell": {"a": 5.37, "b": 4.176, "c": 7.575}, "sites": [["Ti", "4c", 0.0271, 0.25, 0.2223], ["Fe", "4c", 0.1828, 0.25, 0.9078], ["Al", "4c", 0.181, 0.25, 0.5734]], "relaxed_in": "r²SCAN", "starting_structure": "a calculated one from the Open Quantum Materials Database"}, "ground_state": {"method": "r²SCAN", "program": "dft", "energy_above_hull_meV_per_atom": 71}, "notes_on_the_results": {"notes": ["By their coarse meshes of k-points, the list's energies can be several meV off.", "The polarisation is averaged over about 0.1 eV, and is negative since it favours the minority spin.", "Another structure of this formula, one from the Materials Project in space group Amm2, lies 46 meV per atom below the crystal.", "This is the lowest state found from 20 collinear starts. The list's distances and energies, per Fe, are from rougher runs with fewer k-points, on the structure relaxed from parallel spins. With the two compared states relaxed and with the full k-points, the best other state whose large spins aren't parallel lies 15.5 meV per Fe higher. The list leaves out further states, from +88 up."]}}